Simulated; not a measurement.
{"formula": "Na2Si3O7·H2O", "space_group": "P2_1/c", "property": "elastic stiffness", "method": {"name": "r²SCAN, from the stresses under strains of about 1% with the atoms relaxed, at 0 K", "program": "dft", "known_error": "In our tests of r²SCAN on semiconductors and insulators without moments, the bulk modulus was typically 6% from the measured one (167 crystals), and the shear modulus 4%, mostly too high (57)."}, "notes": ["The constants are the independent ones, in Voigt's notation, with x along a and y in the plane of a and b.", "The first three moduli are a polycrystal's, as Hill's means of Reuss's and Voigt's bounds, and they give the sound speeds and the Debye temperature. The hydrostatic bulk modulus is a single crystal's, in the limit of zero pressure. The minimum conductivity is Cahill's estimate of what vibrations alone would carry in the same solid fully disordered, at high temperature, and isn't the crystal's.", "An elastically stable crystal can still have unstable vibrations.", "The remaining notes are on the crystal's structure and ground state.", "The gap in r²SCAN is typically 20 to 30% too narrow, by our tests."], "structure": {"cell": {"a": 7.302, "b": 12.73, "c": 9.066, "beta": 119.16}, "sites": [["Na", "4e", 0.1471, 0.1684, 0.4946], ["Na", "4e", 0.2955, 0.5777, 0.9643], ["H", "4e", 0.1951, 0.0935, 0.8221], ["H", "4e", 0.1526, 0.0004, 0.6996], ["Si", "4e", 0.2211, 0.6305, 0.5635], ["Si", "4e", 0.2555, 0.1028, 0.179], ["Si", "4e", 0.3571, 0.696, 0.3103], ["O", "4e", 0.0232, 0.1565, 0.0625], ["O", "4e", 0.1138, 0.0756, 0.7044], ["O", "4e", 0.2054, 0.6172, 0.1699], ["O", "4e", 0.2599, 0.5056, 0.5814], ["O", "4e", 0.2912, 0.6805, 0.7489], ["O", "4e", 0.3217, 0.0869, 0.3701], ["O", "4e", 0.3581, 0.6878, 0.4909], ["O", "4e", 0.3959, 0.1874, 0.1392]], "relaxed_in": "r²SCAN", "starting_structure": "a measured one from the Crystallography Open Database"}, "values": {"bulk_modulus_GPa": 42.3, "shear_modulus_GPa": 29.3, "young_modulus_GPa": 71.4, "poisson_ratio": 0.22, "elastically_stable": true, "elastic_constants_GPa": {"C11": 95.4, "C12": 30.2, "C13": 21.3, "C22": 74.4, "C23": 25.1, "C33": 65.2, "C44": 32.7, "C55": 36.9, "C66": 28.7, "C15": 3.8, "C25": -1.2, "C35": -10.8, "C46": 2.9}, "density_g_per_cm3": 2.35, "hydrostatic_bulk_modulus_GPa": 41.4, "bulk_modulus_bounds_GPa": [41.4, 43.1], "shear_modulus_bounds_GPa": [28.4, 30.2], "universal_anisotropy_index": 0.37, "bulk_over_shear_modulus": 1.44, "young_moduli_along_x_y_z_GPa": [79.8, 59.2, 52.0], "linear_compressibilities_along_x_y_z_per_TPa": [5.51, 7.5, 11.1], "longitudinal_sound_speed_km_per_s": 5.89, "transverse_sound_speed_km_per_s": 3.53, "mean_sound_speed_km_per_s": 3.91, "debye_temperature_K": 504, "minimum_lattice_thermal_conductivity_W_per_m_K": 1.4}, "ground_state": {"method": "r²SCAN", "program": "dft", "energy_above_hull_meV_per_atom": 5, "magnetic_order": "none"}, "run_times": {"this_property": ["r²SCAN relaxation in a fixed cell for the elastic constants, 9 runs (60 atoms, 32 k-points): from 38 s (8 steps) to 2.6 min (9 steps) on 16 vCPUs, summing to 11 min."]}}